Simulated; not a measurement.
{"formula": "DyCuAs2", "space_group": "P4/nmm", "property": "plasma frequency and Fermi velocity", "method": {"name": "r²SCAN", "program": "Our DFT code and BoltzTraP2 26.3.1", "known_error": "In our tests on 28 metals, its plasma frequencies missed the measured ones by 13% in the median and were mostly too high, most of all in the magnets Fe and FeSn, at 1.7 and 2.6 times the measured."}, "notes": ["BoltzTraP2 interpolated the bands from 16065 irreducible k-points. The sums over the Fermi surface are at 300 K, without spin–orbit coupling. The plasma frequency is Drude's, unscreened. All electrons are taken to have one mean free path λ, which isn't calculated. Correlations that make electrons heavier are left out.", "The remaining notes are on the crystal's structure and ground state.", "Dy is calculated as trivalent, with its 4f electrons held in the core, so their moment and levels are left out. Its PAW file is pslibrary's, regenerated with an added f projector that was set by agreement with VASP."], "structure": {"origin_choice": 2, "cell": {"a": 3.878, "c": 9.87}, "sites": [["Dy", "2c", 0.25, 0.25, 0.2641], ["Cu", "2a", 0.75, 0.25, 0], ["As", "2b", 0.75, 0.25, 0.5], ["As", "2c", 0.25, 0.25, 0.8418]], "relaxed_in": "r²SCAN", "starting_structure": "a measured one from the Crystallography Open Database"}, "values": {"plasma_frequency_eV": 5.38, "rms_fermi_velocity_1e5_m_per_s": 10.9, "resistivity_times_mean_free_path_1e-16_ohm_m2": 20.4, "lowest_plasma_frequency_eV": 1.22, "highest_plasma_frequency_eV": 6.54, "resistivity_times_mean_free_path_along_best_axis_1e-16_ohm_m2": 13.9, "resistivity_times_mean_free_path_along_worst_axis_1e-16_ohm_m2": 289}, "ground_state": {"method": "r²SCAN", "program": "our DFT code", "energy_above_hull_meV_per_atom": 0, "magnetic_order_without_4f_moments": "none"}, "notes_on_the_results": {"notes": ["The plasma frequency is 6.54 eV in the ab plane and 1.22 along c, with a root mean square of 5.38. On their own k-mesh, these sums have 0.17 states per eV and atom at the Fermi level.", "The resistivity times λ is 13.9 × 10⁻¹⁶ Ω m² in the ab plane and 289 along c, with a harmonic mean of 20.4."]}, "run_times": {"this_property": ["Our DFT code, r²SCAN single point with band energies, 2 runs (8 atoms, 294 k-points): 14 s (bands at 140 k-points) and 16 s (bands at 60 k-points) on 4 vCPUs (AMD EPYC).", "Our DFT code, r²SCAN single point with band energies, 23 runs (8 atoms, 294 k-points): from 10 s (bands at 320 k-points) to 45 s (bands at 1,785 k-points) on 16 vCPUs (AMD EPYC), summing to 8.6 min.", "BoltzTraP2, band interpolation and Boltzmann transport, 5 runs (8 atoms, 4 bands): from 8 s (60 irreducible k-points) to 37 s (2,142 irreducible k-points) on 4 vCPUs (AMD EPYC), summing to 80 s.", "BoltzTraP2, band interpolation and Boltzmann transport, 2 runs (8 atoms, 4 bands): 3.7 min (5,950 irreducible k-points) and 27 min (16,065 irreducible k-points) on 32 vCPUs (Intel Xeon).", "Together these used 19 vCPU-hours."]}}